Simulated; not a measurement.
{"formula": "HgSe", "space_group": "F-43m", "property": "the optical frequencies, with the atoms that move in each", "method": {"name": "lattice dynamics at Γ, starting from the crystal as relaxed in r²SCAN0", "program": "our DFT code", "run_in": "r²SCAN0", "as_run": ["Our DFT code calculated the vibrations at Γ by perturbation theory in r²SCAN0, for the relaxed crystal."], "in_general": "The harmonic frequencies at the zone centre of the primitive cell are calculated in the ground state's own method and magnetic order, for a metal or an insulator. They leave out the longitudinal shift, anharmonicity and the rest of the zone, so they can't show that a crystal is stable. Against 15 or more crystals' measurements, r²SCAN's and HSE06's highest frequency was typically 2 or 3% off, more if soft. Our DFT code gives the force constants, or VASP the forces on displaced atoms, from which our own scripts take them. The scripts impose the crystal's symmetry and the acoustic sum rule, and find the modes."}, "notes": ["Our DFT code calculated the vibrations at Γ by perturbation theory in r²SCAN0, for the relaxed crystal."], "structure": {"cell": {"a": 6.137}, "sites": [["Hg", "4a", 0, 0, 0], ["Se", "4c", 0.25, 0.25, 0.25]], "relaxed_in": "r²SCAN0", "starting_structure": "a measured one from the Crystallography Open Database"}, "values": {"lowest_optical_vibration_at_Γ_in_cm⁻¹": 118, "highest_vibration_at_Γ_without_the_longitudinal_shift_in_cm⁻¹": 118}, "notes_on_the_results": {"notes": ["Optical vibrations at Γ in cm⁻¹: 118 (×3). Its kinetic energy is 72% Se and 28% Hg.", "Each element's frequency in cm⁻¹, if one of its atoms moved in every primitive cell, all in step, with the other atoms held, as a root mean square over sites and directions: Hg 63 and Se 100. The root mean square of all the frequencies at Γ, with the three acoustic ones as zero, is 83 cm⁻¹."]}, "run_times": {"this_calculation": ["Our DFT code, r²SCAN0 DFPT Γ-point phonons with their ground state (2 atoms, 9×9×9 k-mesh): 59 s on 32 vCPUs (AMD EPYC)."]}}